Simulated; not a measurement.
{"formula": "Sr2CuRuO6", "space_group": "I4/m", "property": "surface energy and work function", "of": {"face": "(1 1 0)", "terminations": ["half a plane of O, with CuRuO2 at 0.45 Å beneath it as cut", "half a plane of O, with Sr2O2 at 1.40 Å beneath it as cut"]}, "method": {"name": "r²SCAN on a slab", "program": "dft"}, "notes": ["The cut leaves half of one plane on each side, and a face that ends in a whole plane can have very different values.", "The cut breaks 15.3 Sr–O (2.61 to 2.63 Å), 4.6 Cu–O (1.87 Å) and 4.6 Ru–O (1.94 Å) bonds per nm², for the two new faces together.", "The slab's two sides differ, so its energy and stress are their means, and any pair of numbers is in the order of the terminations.", "The slab is bare and stoichiometric. A learned potential (PET-OMat) chose its cut and starting positions, from which r²SCAN relaxed it, with its middle held.", "The remaining notes are on the crystal's structure and ground state.", "r²SCAN binds monovalent Cu in oxides too weakly against divalent Cu and the metal, by about 0.1 eV for each Cu atom in our test against measurement. So it makes Cu₂O unstable against CuO and Cu, though the real one is stable.", "Without a U, r²SCAN can turn an insulating oxide or halide with moments into a metal.", "r²SCAN can give a metal moments that are too large, or that the real one lacks, and can choose the wrong order."], "caution": "Some of these results are doubtful; see the notes after them.", "structure": {"cell": {"a": 5.236, "c": 8.798}, "sites": [["Sr", "4d", 0, 0.5, 0.25], ["Cu", "2a", 0, 0, 0], ["Ru", "2b", 0, 0, 0.5], ["O", "4e", 0, 0, 0.2787], ["O", "8h", 0.1843, 0.3063, 0]], "relaxed_in": "r²SCAN", "starting_structure": "a calculated one from the Alexandria database", "slab": {"atoms": 80, "thickness_A": 14.8, "surface_cell": {"a": 5.75, "b": 11.5, "gamma": 99.8}}}, "values": {"mean_surface_energy_J_per_m2": null, "work_function_eV": null}, "ground_state": {"method": "r²SCAN", "program": "dft", "energy_above_hull_meV_per_atom": 38, "magnetic_order": "antiferromagnetic"}, "notes_on_the_results": {"notes": ["The slab, or the cell that it's set against, may not have kept the crystal's state of spins and orbitals. So its figures are unreliable, and none is given as a value.", "The remaining notes are on the crystal's structure and ground state.", "The ground state leaves out spin–orbit coupling, which is strong on Ru, and can change or remove the moments, and with them the order and any gap."], "on_the_method": {"known_error": "None applies, since it gives no value."}}, "run_times": {"this_property": ["The learned potential PET-OMat, first guess at the structure, which DFT may not use (20 atoms): 11 s on 4 vCPUs (Intel Xeon).", "The learned potential PET-OMat, screening and relaxations of candidate slabs, 5 runs: from 1.9 min (at most 96 atoms, 1 face) to 7.6 min (at most 153 atoms, 6 faces) on 16 vCPUs (AMD EPYC), summing to 19 min.", "r²SCAN relaxation in a fixed cell, 4 runs (spin-polarised, cell with vacuum): from 5.3 min (60 atoms, 28 k-points, 12 steps) to 13 min (60 atoms, 28 k-points, 11 steps) on 16 vCPUs, summing to 36 min.", "r²SCAN single point, 7 runs (spin-polarised): from 63 s (20 atoms, 960 k-points) to 13 min (80 atoms, 50 k-points, cell with vacuum) on 16 vCPUs, summing to 40 min.", "Together these used 26 vCPU-hours.", "These runs were for 4 cuts of its faces together."]}}